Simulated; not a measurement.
{"formula": "Hf2ZrCo3", "space_group": "Cmmm", "property": "electric field gradients and quadrupole couplings", "method": {"name": "r²SCAN", "program": "dft", "known_error": "In our tests on 74 crystals, none a known magnet or with a U, 83 quadrupole couplings lay typically 10% from the measured ones, but small ones can be far off, and in four salts with nearly degenerate d orbitals Fe's Mössbauer splittings were mostly 1.6 to 3 times too large."}, "notes": ["The gradients are for atoms at rest. Vzz is the tensor's principal value of largest size. A coupling is the size of eQVzz/h, for the isotope's tabulated quadrupole moment Q (Stone, IAEA, INDC(NDS)-0833, 2021). A site's number counts its element's sites in the structure's order.", "Spin–orbit coupling is left out, which can move the gradients at and beside Hf. In our tests it moved some heavy elements' by next to nothing, and Bi's in Bi₂Se₃ by over half.", "The gradients are those of the magnetic state, whose order, uneven filling of the orbitals or slight distortion can give a site a gradient or an asymmetry that the structure's symmetry forbids. Where it makes a site's atoms differ, the largest is given. An NQR line leaves out the hyperfine field of that order, which would split it.", "The remaining notes are on the crystal's structure and ground state.", "r²SCAN puts the magnetic metals Cr, Fe and Co too low in energy beside many of their compounds, so one that has been made can seem unstable, most of all where that element is among its competing phases.", "r²SCAN can give a metal moments that are too large, or that the real one lacks, and can choose the wrong order."], "caution": "Some of these results are doubtful; see the notes after them.", "structure": {"cell": {"a": 4.502, "b": 13.513, "c": 3.181}, "sites": [["Hf", "4i", 0, 0.3328, 0], ["Zr", "2a", 0, 0, 0], ["Co", "2c", 0.5, 0, 0.5], ["Co", "4j", 0, 0.1685, 0.5]], "relaxed_in": "r²SCAN", "starting_structure": "a calculated one from the Alexandria database"}, "values": {"sites": {"Hf": {"Vzz_1e21_V_per_m2": null}, "Zr": {"Vzz_1e21_V_per_m2": 0.32, "asymmetry": 0.07, "isotope": "91Zr", "quadrupole_coupling_size_MHz": 1.35, "highest_NQR_line_MHz": 0.405}, "Co1": {"Vzz_1e21_V_per_m2": 0.41, "asymmetry": 0.16, "Vzz_axis": "along a", "isotope": "59Co", "quadrupole_coupling_size_MHz": 4.16, "highest_NQR_line_MHz": 0.89}, "Co2": {"Vzz_1e21_V_per_m2": -0.16, "asymmetry": 0.41, "Vzz_axis": "along a", "isotope": "59Co", "quadrupole_coupling_size_MHz": 1.58, "highest_NQR_line_MHz": 0.334}}}, "ground_state": {"method": "r²SCAN", "program": "dft", "energy_above_hull_meV_per_atom": 2, "magnetic_order": "ferromagnetic"}, "notes_on_the_results": {"notes": ["In 10²¹ V/m², Vzz comes out as −0.12 (asymmetry 0.04) at Hf. That isn't given as a value, since it changes much with the k-points.", "By Löwdin's projections, Co1's d orbitals hold 7.76 electrons, and dxy + dx²−y² − (dxz + dyz)/2 − dz² is 0.00, with z along the axis of Vzz; Co2's d orbitals hold 7.76 electrons, and dxy + dx²−y² − (dxz + dyz)/2 − dz² is 0.00, with z along the axis of Vzz. These counts move charge from anions to cations, so they compare only between sites with like neighbours, and to about 0.03 electron. A positive imbalance makes Vzz more positive, but uneven p orbitals, which aren't counted, often outweigh it.", "At Zr, a coarser mesh of k-points may change the gradient by up to a quarter, or by 0.04 × 10²¹ V/m² where it is small."]}, "run_times": {"this_property": ["r²SCAN single point with electric field gradients, 2 runs (6 atoms, spin-polarised): 49 s (1,920 k-points) and 84 s (3,888 k-points) on 16 vCPUs (AMD EPYC).", "r²SCAN single point (6 atoms, 1,152 k-points, spin-polarised): 39 s on 16 vCPUs (AMD EPYC).", "Together these used 46 vCPU-minutes."]}}